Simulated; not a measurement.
{"material": "amorphous SiO₂/largely crystalline HfO₂ with an oxide layer of 75% Ti and 25% Bi", "family": "dipole layers between amorphous silica and largely crystalline hafnia", "design": {"dopant": "Ti", "codopant": "Bi", "share": 25}, "added_cations_1e14_per_cm2": {"Bi": 1.81, "Ti": 5.44}, "method": "Learned potentials made this structure. NEP89 quenched the two films, and PET-MAD relaxed them, and then, with every mass set to 25 u, melted the middle of the stack at 5000 K, held it at 3200 K for 4.5 ps, cooled it to 1400 K in 9 ps and then to 100 K, and relaxed it. r²SCAN at 500 eV (PAW, Γ point, dipole correction) then relaxed it for up to 12 steps, towards 0.12 eV/Å. Atoms tagged 0 stayed where the potentials put them, and those tagged 2 moved as one body. The undoped stacks' and crystalline oxides' values were calculated beforehand in the DFT code, with the same PAW files. A threshold shift is the vacuum step of a blank, which is the same stack with a layer of HfO₂, less this stack's.", "check_against_measurements": "This method missed its check: for six elements, differences between mean shifts were 0.32 V off, where 0.25 was allowed and predicting no change gives 0.44. That supports a large change's direction, and not its size. The other quantities are unchecked. No measured shift was compared for Bi. Measured with Ti alone, in other stacks: about +0.25 V for 1 nm of its oxide (Maeng et al., Applied Physics Letters 96, 082905, 2010).", "limits": "There is no silicon channel, gate metal or fixed charge, and the layer was put at the interface by hand. The potentials have no explicit long-range electrostatics. PET-MAD's energies favour large dipoles more than r²SCAN's do, so it probably exaggerates differences between layers. The slab's free faces can set its gap. The melt's height is fixed by an assumed volume for each oxide, which the added thickness mostly repeats.", "note": "This is one small glass. Its step scatters from glass to glass by 0.6 to 1.2 V, depending on the layer, so only the mean of many is a prediction. A state's shares are as the DFT code divides it among the atoms, and another division would give other shares.", "zero_of_the_shifts": "The blank only adds HfO₂ to HfO₂, which should shift nothing, yet its vacuum step lies 0.26 ± 0.05 V from that of the stack with no layer, for an unknown cause. So the zero of these shifts is unsure by about that much, and those from the blank were mostly more negative than the measured ones.", "threshold_shift_of_all_cells_V": {"mean": -0.28, "standard_error": 0.057, "cells": 126, "mean_from_the_stack_with_no_layer": -0.018}, "r2SCAN": {"vacuum_step_hafnia_less_silica_eV": -2.379, "slab_gap_eV": 2.682, "highest_filled_state_shares": {"O": 0.92, "Si": 0.03, "Hf": 0.0, "Ti": 0.02, "Bi": 0.03}, "lowest_empty_state_shares": {"O": 0.19, "Si": 0.0, "Hf": 0.04, "Ti": 0.77, "Bi": 0.0}, "threshold_shift_V": 0.719, "largest_force_left_eV_per_angstrom": 0.091, "dopants": {"Bi": {"effective_coordination_number": 3.42, "oxygen_bond_angstrom": 2.181, "share_of_its_oxygens_on_Si": 0.43, "share_of_its_oxygens_on_Hf": 0.0}, "Ti": {"effective_coordination_number": 4.3, "oxygen_bond_angstrom": 1.864, "share_of_its_oxygens_on_Si": 0.21, "share_of_its_oxygens_on_Hf": 0.58}}, "Si_O_Si_bridges": 44, "oxygens_on_one_Si": 8, "O_O_bonds": 0}, "structure_from_the_learned_potentials": {"cell_angstrom": [10.5, 10.5, 29.0], "elements": "O O O O O O Si O O O O Si O Si O O O O O O Si Si O O O Si O O Si Si O O Si O O O Si Si O O O Si O Si O Si O O O O O Si Si Si O O Si Si O Si O Si O Si O O O Si O O O Si O Hf Hf O O Hf O Hf Hf O O Hf O O Hf O O O O O Hf Hf Hf O O O O O O Hf O Hf O O O Hf O Hf O Hf Hf Hf O O Hf O O O O O O Hf O O O O O O O O Hf O O O Hf Hf O O Hf Hf O O O Ti O Ti Ti O O Ti Ti O O O Ti O O O O O Bi O O Bi O", "tags": "01110010100100101010101110010100001011001011010001100111001001001101110112221122112222222111111122212222122211122111112121111222112112212122211111111111111111111111111", "positions_angstrom": [[5.513, 0.102, 5.466], [9.536, 0.64, 9.664], [7.036, 2.595, 14.585], [6.075, 6.798, 10.258], [1.048, 9.253, 6.229], [4.401, 6.578, 8.354], [4.448, 3.454, 9.683], [0.268, 1.223, 5.424], [5.194, 2.11, 16.696], [9.171, 1.807, 7.41], [7.974, 6.078, 5.296], [2.389, 2.167, 14.17], [6.774, 4.021, 6.275], [9.333, 6.546, 8.038], [8.879, 9.044, 11.12], [2.059, 8.61, 8.543], [2.355, 7.118, 10.581], [5.366, 3.629, 8.356], [9.308, 6.783, 9.628], [2.837, 3.448, 8.916], [5.143, 7.684, 9.28], [8.251, 4.642, 6.075], [6.478, 4.885, 12.253], [8.241, 6.65, 12.077], [4.285, 7.136, 17.88], [6.03, 10.327, 8.48], [4.247, 4.987, 6.312], [6.392, 0.039, 9.978], [10.263, 1.562, 8.563], [2.567, 8.625, 10.064], [8.074, 7.434, 7.483], [4.642, 2.486, 6.057], [9.298, 1.867, 5.79], [9.106, 3.44, 5.353], [10.345, 0.532, 12.067], [2.879, 0.58, 5.964], [6.081, 0.956, 11.273], [1.456, 6.16, 11.486], [4.71, 0.629, 7.939], [7.489, 8.835, 5.369], [5.33, 0.124, 12.415], [4.408, 0.924, 6.349], [0.172, 7.102, 11.766], [1.422, 0.705, 11.716], [7.22, 0.104, 7.426], [5.417, 5.848, 11.456], [5.75, 8.758, 8.242], [9.016, 5.047, 7.464], [2.831, 7.26, 6.408], [1.756, 2.053, 10.882], [1.961, 9.84, 10.97], [1.318, 0.357, 6.345], [1.547, 7.996, 7.135], [1.538, 3.362, 9.926], [4.444, 4.753, 10.68], [1.245, 4.732, 10.741], [7.268, 7.373, 6.05], [4.265, 6.544, 6.732], [7.526, 5.963, 14.493], [5.257, 3.793, 6.744], [1.049, 0.831, 7.882], [7.84, 5.385, 13.008], [5.643, 7.14, 6.09], [7.098, 10.354, 5.814], [5.157, 2.226, 10.616], [4.178, 8.703, 10.142], [0.276, 7.023, 7.418], [9.033, 0.188, 11.144], [4.773, 6.905, 12.472], [0.201, 3.02, 9.099], [8.124, 0.929, 5.152], [9.237, 7.447, 11.115], [2.284, 7.204, 19.704], [0.386, 1.895, 23.417], [0.387, 7.15, 23.415], [5.639, 3.048, 23.839], [7.269, 10.04, 18.285], [2.023, 3.393, 18.573], [9.14, 8.3, 23.84], [9.138, 9.735, 22.311], [0.282, 1.017, 19.83], [9.073, 10.09, 20.137], [2.132, 8.298, 23.841], [7.386, 7.151, 23.42], [7.386, 0.646, 21.831], [3.886, 0.646, 21.828], [2.137, 4.484, 22.318], [5.637, 8.299, 23.848], [9.137, 5.857, 23.789], [5.713, 4.727, 20.052], [4.008, 9.834, 18.16], [0.356, 7.576, 18.122], [5.717, 8.679, 18.613], [1.994, 8.785, 18.426], [7.335, 0.97, 19.676], [7.377, 7.547, 18.115], [7.39, 3.372, 22.024], [3.887, 5.897, 21.833], [0.39, 5.889, 21.836], [7.735, 1.062, 11.672], [0.388, 3.363, 22.026], [3.886, 7.148, 23.42], [5.634, 0.608, 23.785], [2.136, 9.733, 22.31], [3.09, 1.706, 18.006], [0.387, 8.613, 22.017], [2.139, 5.856, 23.79], [5.638, 4.488, 22.314], [2.133, 4.752, 20.175], [3.81, 0.831, 19.707], [0.06, 6.005, 14.851], [5.636, 9.736, 22.316], [9.14, 4.486, 22.317], [7.445, 6.16, 19.732], [9.158, 7.28, 19.92], [9.132, 4.737, 20.132], [0.282, 0.48, 16.441], [5.582, 10.033, 20.195], [2.135, 3.045, 23.846], [5.491, 2.029, 19.574], [3.887, 3.371, 22.029], [9.134, 2.178, 19.962], [9.051, 3.911, 16.228], [3.945, 5.96, 19.686], [5.637, 7.278, 20.036], [9.136, 0.605, 23.784], [3.888, 8.619, 22.031], [0.386, 0.639, 21.832], [0.399, 10.105, 18.433], [9.454, 9.514, 16.528], [7.386, 5.898, 21.836], [2.007, 2.114, 20.134], [9.073, 8.842, 18.389], [9.137, 3.047, 23.844], [5.635, 5.857, 23.788], [2.018, 9.674, 16.537], [7.387, 1.902, 23.413], [0.392, 6.153, 19.669], [7.386, 8.62, 22.029], [2.135, 0.603, 23.782], [3.886, 1.898, 23.414], [5.838, 3.55, 18.176], [2.204, 9.962, 20.137], [4.791, 7.481, 15.154], [8.892, 4.148, 13.211], [5.409, 3.028, 15.2], [3.898, 2.774, 14.176], [1.549, 5.186, 14.442], [9.093, 3.524, 18.531], [7.585, 2.373, 18.141], [1.331, 3.386, 14.039], [4.38, 6.198, 16.215], [8.819, 2.952, 14.665], [7.564, 4.812, 18.199], [0.245, 2.113, 17.943], [4.51, 10.277, 15.237], [3.521, 0.401, 16.482], [5.54, 4.638, 16.21], [2.213, 0.929, 13.114], [2.154, 5.909, 12.914], [0.334, 4.64, 18.28], [2.755, 5.531, 15.774], [8.854, 6.069, 16.064], [3.82, 4.407, 18.288], [2.106, 1.465, 15.619], [4.33, 8.855, 13.384], [9.788, 1.48, 15.038]]}, "structure_after_r2SCAN": {"cell_angstrom": [10.5, 10.5, 29.0], "elements": "O O O O O O Si O O O O Si O Si O O O O O O Si Si O O O Si O O Si Si O O Si O O O Si Si O O O Si O Si O Si O O O O O Si Si Si O O Si Si O Si O Si O Si O O O Si O O O Si O Hf Hf O O Hf O Hf Hf O O Hf O O Hf O O O O O Hf Hf Hf O O O O O O Hf O Hf O O O Hf O Hf O Hf Hf Hf O O Hf O O O O O O Hf O O O O O O O O Hf O O O Hf Hf O O Hf Hf O O O Ti O Ti Ti O O Ti Ti O O O Ti O O O O O Bi O O Bi O", "tags": "01110010100100101010101110010100001011001011010001100111001001001101110112221122112222222111111122212222122211122111112121111222112112212122211111111111111111111111111", "positions_angstrom": [[5.513, 0.102, 5.466], [9.53, 0.628, 9.651], [6.878, 2.532, 14.583], [6.069, 6.803, 10.259], [1.048, 9.253, 6.229], [4.401, 6.578, 8.354], [4.438, 3.457, 9.67], [0.268, 1.223, 5.424], [4.978, 2.077, 16.692], [9.171, 1.807, 7.41], [7.974, 6.078, 5.296], [2.252, 2.152, 14.163], [6.774, 4.021, 6.275], [9.333, 6.546, 8.038], [8.844, 9.032, 11.111], [2.059, 8.61, 8.543], [2.338, 7.113, 10.582], [5.366, 3.629, 8.356], [9.289, 6.765, 9.632], [2.837, 3.448, 8.916], [5.142, 7.684, 9.271], [8.251, 4.642, 6.075], [6.435, 4.886, 12.229], [8.227, 6.648, 12.103], [4.118, 7.059, 17.861], [6.03, 10.327, 8.48], [4.247, 4.987, 6.312], [6.367, 0.029, 9.986], [10.263, 1.562, 8.563], [2.561, 8.614, 10.059], [8.074, 7.434, 7.483], [4.642, 2.486, 6.057], [9.298, 1.867, 5.79], [9.106, 3.44, 5.353], [10.324, 0.51, 12.045], [2.879, 0.58, 5.964], [6.075, 0.974, 11.262], [1.431, 6.153, 11.472], [4.71, 0.629, 7.939], [7.489, 8.835, 5.369], [5.312, 0.16, 12.419], [4.408, 0.924, 6.349], [0.149, 7.093, 11.759], [1.397, 0.69, 11.694], [7.22, 0.104, 7.426], [5.382, 5.85, 11.432], [5.75, 8.758, 8.242], [9.016, 5.047, 7.464], [2.831, 7.26, 6.408], [1.748, 2.036, 10.87], [1.96, 9.826, 10.973], [1.318, 0.357, 6.345], [1.547, 7.996, 7.135], [1.537, 3.353, 9.919], [4.41, 4.759, 10.662], [1.235, 4.72, 10.741], [7.268, 7.373, 6.05], [4.265, 6.544, 6.732], [7.423, 5.948, 14.494], [5.257, 3.793, 6.744], [1.049, 0.831, 7.882], [7.773, 5.383, 13.007], [5.643, 7.14, 6.09], [7.098, 10.354, 5.814], [5.157, 2.243, 10.618], [4.172, 8.69, 10.154], [0.276, 7.023, 7.418], [9.012, 0.175, 11.122], [4.729, 6.901, 12.454], [0.194, 3.019, 9.104], [8.124, 0.929, 5.152], [9.209, 7.437, 11.112], [2.069, 7.18, 19.657], [0.141, 1.879, 23.405], [0.142, 7.134, 23.403], [5.394, 3.032, 23.826], [7.026, 10.014, 18.283], [1.793, 3.356, 18.568], [8.895, 8.284, 23.828], [8.892, 9.719, 22.299], [0.055, 0.987, 19.816], [8.837, 10.069, 20.126], [1.886, 8.282, 23.829], [7.141, 7.136, 23.408], [7.141, 0.63, 21.818], [3.641, 0.63, 21.816], [1.892, 4.468, 22.306], [5.392, 8.283, 23.835], [8.892, 5.842, 23.776], [5.481, 4.703, 20.042], [3.772, 9.781, 18.148], [0.121, 7.546, 18.106], [5.484, 8.635, 18.608], [1.749, 8.768, 18.404], [7.096, 0.939, 19.667], [7.147, 7.513, 18.11], [7.145, 3.356, 22.012], [3.641, 5.881, 21.821], [0.144, 5.873, 21.823], [7.726, 1.064, 11.658], [0.143, 3.347, 22.014], [3.641, 7.132, 23.407], [5.388, 0.592, 23.773], [1.89, 9.717, 22.298], [2.855, 1.655, 18.012], [0.141, 8.597, 22.005], [1.894, 5.84, 23.778], [5.393, 4.472, 22.302], [1.894, 4.735, 20.163], [3.578, 0.791, 19.7], [-0.063, 5.985, 14.844], [5.391, 9.72, 22.304], [8.895, 4.47, 22.305], [7.214, 6.134, 19.717], [8.93, 7.251, 19.908], [8.895, 4.708, 20.123], [0.076, 0.454, 16.431], [5.342, 10.001, 20.187], [1.889, 3.029, 23.834], [5.252, 1.99, 19.559], [3.642, 3.355, 22.017], [8.91, 2.151, 19.948], [8.871, 3.86, 16.243], [3.712, 5.924, 19.661], [5.4, 7.254, 20.04], [8.89, 0.589, 23.772], [3.642, 8.604, 22.018], [0.141, 0.623, 21.82], [0.163, 10.07, 18.428], [9.22, 9.518, 16.527], [7.14, 5.882, 21.824], [1.774, 2.095, 20.135], [8.829, 8.821, 18.373], [8.892, 3.031, 23.831], [5.39, 5.841, 23.776], [1.78, 9.657, 16.525], [7.142, 1.886, 23.401], [0.167, 6.127, 19.65], [7.141, 8.604, 22.017], [1.89, 0.587, 23.77], [3.64, 1.882, 23.402], [5.603, 3.518, 18.175], [1.957, 9.937, 20.127], [4.671, 7.481, 15.141], [8.796, 4.126, 13.242], [5.253, 2.987, 15.199], [3.752, 2.78, 14.171], [1.428, 5.171, 14.412], [8.852, 3.488, 18.52], [7.348, 2.339, 18.142], [1.199, 3.371, 14.011], [4.247, 6.181, 16.17], [8.654, 2.913, 14.662], [7.335, 4.777, 18.192], [0.022, 2.078, 17.929], [4.296, 10.266, 15.224], [3.314, 0.376, 16.473], [5.373, 4.59, 16.215], [2.152, 0.913, 13.111], [2.101, 5.898, 12.919], [0.109, 4.614, 18.276], [2.621, 5.494, 15.76], [8.744, 6.018, 16.068], [3.591, 4.343, 18.296], [1.927, 1.462, 15.609], [4.33, 8.874, 13.309], [9.638, 1.454, 14.999]]}, "run_times": ["melt and quench of 2 cells with the learned potential PET-MAD, 64 runs (167 atoms): 2,158 to 6,281 s each on 4 vCPUs (AMD EPYC, Intel Xeon).", "r²SCAN relaxation, 128 runs (167 atoms): 103 to 1,185 s each on 16 vCPUs (AMD EPYC, Intel Xeon).", "HSE06 single point, 4 runs (167 atoms): 488 to 725 s each on 16 vCPUs (AMD EPYC, Intel Xeon)."]}